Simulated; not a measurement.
{"material": "amorphous Si₅₆Al₂₃B₂₁ oxynitride with 40% N", "nominal_atomic_percent": {"Al": 9.26, "B": 8.46, "N": 23.89, "O": 35.84, "Si": 22.55}, "how_its_cells_were_made": "The learned potential PET-MAD-S 1.6 cooled 6 melts of about 98 atoms (starting temperature 4100 to 4500 K) at 110 to 120 K/ps, with its pressure corrected to DFT's, to 45% of their starting temperature, and then to 300 K in a few ps. VASP, in r²SCAN+rVV10 without spin, then relaxed each glass's atoms and volume at 0 K. Springs kept the hot anions from pairing. So fast a quench leaves more disorder than a real glass has, and the composition may really crystallise or unmix.", "caution": "Some of these results are doubtful; see the notes after them.", "cell": "Number 5 of 6. One cell's values scatter about the glass's.", "atoms_in_the_cell": {"Al": 9, "B": 8, "N": 23, "O": 35, "Si": 22}, "structure": {"method": "A learned potential's quench, last relaxed in r²SCAN+rVV10 by our DFT code.", "cubic_cell_side_angstrom": 10.347, "positions_angstrom": {"Al": [[9.11, 4.52, 7.24], [2.6, 5.27, 5.08], [5.26, 5.19, 2.3], [3.38, 7.71, 6.3], [6.91, 7.36, 0.86], [0.79, 6.33, 6.9], [4.94, 2.95, 4.41], [6.98, 4.53, 10.07], [4.41, 10.28, 7.63]], "B": [[7.83, 3.03, 5.34], [0.22, 9.04, 0.21], [8.93, 6.74, 2.76], [6.81, 2.88, 2.42], [9.3, 5.72, 0.45], [8.13, 1.06, 3.86], [0.88, 6.39, 1.6], [4.56, 5.56, 0.1]], "N": [[0.41, 0.29, 6.29], [7.27, 1.52, 2.78], [5.85, 5.81, 0.6], [9.27, 0.23, 3.51], [3.42, 9.6, 6.08], [0.67, 9.72, 1.34], [6.39, 3.11, 5.76], [9.77, 4.34, 0.13], [10.0, 8.45, 9.55], [3.93, 1.47, 8.59], [5.79, 0.05, 6.4], [10.27, 2.08, 1.72], [9.82, 6.48, 1.56], [6.59, 2.07, 7.97], [5.8, 3.62, 2.93], [7.64, 7.38, 2.6], [6.0, 0.8, 0.12], [7.55, 3.05, 1.0], [8.72, 4.09, 5.5], [8.04, 1.54, 5.24], [1.11, 9.02, 4.5], [1.94, 3.27, 9.78], [9.94, 2.76, 8.0]], "O": [[0.57, 3.26, 4.19], [7.33, 8.8, 9.91], [3.88, 5.91, 9.33], [7.86, 8.22, 7.63], [8.58, 0.31, 0.81], [1.56, 5.76, 0.57], [9.33, 6.44, 6.71], [4.6, 1.2, 4.29], [8.9, 8.8, 5.38], [2.71, 5.78, 6.89], [1.62, 8.02, 6.93], [0.86, 5.37, 5.32], [5.56, 8.94, 4.13], [0.33, 5.13, 8.16], [4.79, 9.23, 8.95], [2.82, 0.82, 0.6], [1.91, 1.11, 3.05], [5.24, 6.46, 3.43], [4.87, 4.44, 7.39], [5.52, 8.51, 1.09], [2.97, 7.11, 4.67], [3.83, 4.83, 1.08], [2.98, 9.12, 2.59], [7.46, 4.59, 8.14], [3.62, 4.03, 4.65], [9.45, 6.26, 3.94], [9.07, 4.17, 2.84], [7.02, 7.06, 5.31], [8.94, 0.2, 8.29], [4.76, 7.13, 7.13], [5.53, 3.49, 9.72], [8.1, 6.07, 10.28], [1.63, 6.87, 2.63], [1.26, 0.81, 8.76], [2.04, 3.66, 2.18]], "Si": [[5.45, 1.94, 9.26], [0.38, 3.76, 9.12], [6.74, 1.39, 6.4], [6.28, 3.67, 7.41], [2.5, 1.6, 9.5], [6.4, 7.5, 3.85], [9.98, 9.85, 4.87], [2.14, 8.06, 3.56], [7.31, 1.27, 1.07], [1.13, 2.53, 2.88], [8.59, 9.02, 8.82], [9.85, 4.64, 4.32], [10.25, 1.09, 7.8], [8.26, 7.58, 6.2], [5.76, 9.45, 10.19], [9.78, 0.46, 1.9], [4.88, 10.13, 5.0], [2.22, 0.02, 1.87], [2.29, 4.33, 0.75], [1.67, 9.5, 6.06], [4.14, 5.8, 7.75], [9.22, 3.39, 1.44]]}}, "density": {"method": "The volume that VASP's r²SCAN+rVV10 gave after the learned potential's quench.", "known_error": "It was 4% from the measured density (root mean square) in 45 oxide glasses and dense films.", "g_per_cm3": 2.74}, "thermal_conductivity": {"method": "Calculated by the harmonic theory of Allen and Feldman, in r²SCAN+rVV10 without spin, by our plane-wave PAW DFT code. That relaxed the cell's atoms again at its volume, to 0.003 eV/Å, and found its force constants by perturbation theory, at 500 eV and Γ. They were interpolated to 4×4×4 wavevectors, with the long-ranged forces of the Born charges. A mode's diffusivity sums its couplings to the others by the heat flux, and we gave that sum's delta function a Gaussian's standard deviation of 1.8 meV, which is four spacings of the lower half of the modes. The modes have Bose–Einstein statistics, and the structure is frozen at every temperature. Anharmonicity, the long free paths of sound waves, any electrons' heat and a film's interfaces are left out.", "known_error": "It usually reads low, and it failed its check on films. For about 55 bulk oxide glasses at room temperature, it gave a median 0.8 of the measured value, and 0.65 to 1.1 for eight in ten. About a quarter of those were measured as diffusivities, which we multiplied by our own heat capacities. For 19 oxide and nitride films the median was 0.8 too, but that range was 0.5 to 1.6, and it predicted the changes between one laboratory's films no better than assuming none. In–Zn and In–Ga–Zn oxides read 0.45 to 0.75, and no oxide of Hf or Zr could be checked. Other temperatures are nearly unchecked, and the cold values can be much lower still, as Si₃N₄'s was at 100 K.", "at_300_k_w_per_m_k": 1.07, "along_x_y_and_z_at_300_k_w_per_m_k": [0.988, 1.07, 1.16], "by_temperature_w_per_m_k": {"100 K": 0.44, "150 K": 0.671, "200 K": 0.846, "250 K": 0.976, "300 K": 1.07, "400 K": 1.21, "500 K": 1.29, "600 K": 1.34}}, "dielectric_response": {"method": "Perturbation theory in r²SCAN+rVV10 by our DFT code, on a shifted 2×2×2 mesh, with the ions' part from the harmonic modes at Γ. One soft mode can dominate that part in a cell.", "known_error": "These weren't themselves checked against measurements. In 356 oxide cells both constants were a median 2% above those of a method in VASP, whose static constant erred by about 25% against measured oxides. That one was 1.6 to 1.8 times too high for five of nine films with much La or Zr, and only 0.4 to 0.6 of the four highest measured constants, those of Nb₂O₅, SrTa₂O₆, LaLuO₃ and a bismuth borate.", "electronic_dielectric_constant": 3.02, "static_dielectric_constant": 6.36, "mean_born_charges_e": {"Al": 2.81, "B": 1.95, "N": -2.1, "O": -1.82, "Si": 3.23}}, "notes_on_the_results": {"caution": ["In this cell, as last relaxed in r²SCAN+rVV10 by our DFT code, boron has only two neighbours within 2 Å at 1 of 8 sites. The learned potential's fast quench often leaves such atoms, which a real glass needn't have. In r²SCAN+rVV10, cells with them typically have a harmonic mode at 1,800 to 2,100 cm⁻¹, which cells without them lack."]}, "run_times": ["r²SCAN+rVV10 relaxation, perturbation theory with a field and Allen–Feldman sums in our DFT code (97 atoms): 325 s on 16 vCPUs (AMD EPYC)."]}